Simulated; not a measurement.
{"film": "amorphous In–Ga–Zn oxide (In:Ga:Zn = 1:4:1)", "defect": "one H in an oxygen vacancy", "method": "Plane-wave PAW DFT in VASP 6.6.1, with the potentials In_d, Ga_d_GW, Zn, O and H, at 450 eV, in a periodic amorphous cell of about 72 metal atoms, made self-consistent at the one k-point (¼, ¼, ¼). Each run begins with a rough one in PBEsol, which in a charged cell gives a BRMIX warning, as it starts from neutral atoms. Every run is a single point at a structure that r²SCAN relaxed in our DFT code, in a cell that a learned potential had quenched. A defect's structure is a minimum from a search about one site. It needn't be the lowest there, nor its charge the stable one. The cell has one defect for about 100 O, and a uniform background cancels any charge. Its O are matched to the perfect film's by the least movement, which also names any vacant site, and a distance from the defect is from the nearest of that site and its H. r²SCAN and LAK are meta-GGAs, and HSE06 is a screened hybrid. A quadrupole coupling, as NMR sees it, is C_Q = eQV_zz/h, where V_zz is the largest principal value in size of the electric field gradient at the nucleus, with the atoms at rest and no spin. η is that tensor's asymmetry, from 0 to 1, and near 1 the sign of C_Q means little. Q is 2.85783 for ²H, −25.58 for ¹⁷O, 772 for ¹¹⁵In, 107 for ⁷¹Ga and 122 for ⁶⁷Zn, in mb (Pyykkö, Mol. Phys. 116, 1328, 2018), the last good to 8%. The cores are frozen, so their polarisation is left out. The atoms described are any H, any hydroxyl's O, the nearest metal to any H on metal and, where electrons are trapped, the nearby metal or pair of metals whose spheres gain most s electrons in r²SCAN. Beside an H, those must also match the metals that hold the electrons in our DFT code. If that leaves no O or no metal, the most changed one is added, which is that within 4 Å whose 1s level the defect moves most, up or down. In, Ga and Zn count as bonded to O within 2.65, 2.35 and 2.5 Å, and to H within 2.45, 2.2 and 2.25, and H to O within 1.3.", "film's_making": "The film is modelled by 8 cubic, periodic and stoichiometric cells of 174 atoms, with no surface and no hydrogen of their own. A learned potential cooled each from a melt, at 10 K/ps from 1,900 to 700 K, at no pressure. r²SCAN relaxed the cells to zero pressure, though a cube keeps a shear stress of about 1 GPa, and aged them: it put a vacancy (neutral, and +2) or a proton at each O, or a hydride beside each metal atom, relaxed, undid that and relaxed again, and kept any form that was over 0.04 eV lower with no O–O or metal–metal bond. A wider search can still find lower ones. A sputtered or ALD film isn't made so, and its structure may differ.", "known_errors": "Against PySCF's r²SCAN with all electrons in 11 small molecules, the gradients at In, Ga and Zn were on average 10 to 12% too small with the usual potentials, and 2 to 4% with semicore ones, which free the next s and p shells. With either they were about 4% too small at O, and 3% too large at H. In four cells of amorphous InGaZnO₄, semicore potentials raised In's by 10%, Ga's by 9% and Zn's by 4%. No value here is corrected for that. In five defects' cells with the usual potentials, a cutoff of 600 eV or four k-points moved an element's in r²SCAN by under 1% on average. No larger cell was tried, and no second code has repeated a film.", "lab_check": "Against seven measured couplings of Zn, Ga and O in crystalline oxides and hydroxides, r²SCAN's median miss was 20%, which misses our bar of 15%, LAK's 20% and HSE06's 18%. r²SCAN's were 20 to 26% too small at three Ga, 43% at the one Zn, and up to 17% too large at three O. With semicore potentials, which we tried afterwards, its median miss was 18%. We found none at In or H, or in a film.", "series": "Quadrupole couplings: single H atoms in oxygen vacancies in amorphous In–Ga–Zn oxide (In:Ga:Zn = 1:4:1)", "cell": {"name": "cell 7, site 170", "atoms_with_no_defect": "In12 Ga48 Zn12 O102", "side_Å": 12.89, "film's_density_g/cm³": 5.53}, "charge": "−1", "hydrogen_is": "H on metal", "metals_about_the_vacant_site_in_the_perfect_film": "Ga2Zn", "atoms_within_4_Å_of_the_defect_or_described_below,_by_their_numbers_in_this_cell,_xyz_in_Å": "the vacant site: 1.30 0.56 -1.27; H 173: 0.00 0.00 0.00; Ga 22: 0.19 1.46 -0.90; Ga 27: 2.60 1.08 -1.93; Zn 67: 1.00 -1.32 -0.30; O 79: -1.60 1.08 -1.45; O 116: -0.07 2.39 0.74; O 149: -0.34 -1.79 -1.84; Zn 66: -2.05 -0.69 -1.50; O 108: 0.10 -2.48 0.96; Ga 15: -0.69 1.42 2.17; O 160: 0.28 -0.08 2.69; O 158: 2.56 -0.57 0.85; O 148: 2.24 1.43 -3.85; O 155: -0.15 2.91 -2.27; O 115: 4.12 -0.25 -1.86; Zn 65: -0.55 -1.80 2.63; O 87: 3.81 2.56 -1.97; O 103: 2.27 -2.67 -1.18; Ga 45: 2.15 -0.36 2.60; O 105: -2.44 0.90 2.24; Zn 68: 0.36 2.24 -4.20; O 130: 1.70 -1.49 -4.10; In 7: 4.04 -1.61 -0.17; O 143: -3.53 -1.16 -0.27; Ga 49: 0.06 -2.16 -3.65; Zn 60: 1.18 3.87 0.79; In 8: 3.28 -2.35 -3.03; Ga 55: -1.20 -3.48 -1.53", "about_this_form": ["A wider search in r²SCAN has since found a lower form at this site and charge.", "Its H is bonded as at charge +1, and metals nearby trap the two further electrons. Except in Ga-rich films with no In, such forms nearly always lie over their site's form at +1 in HSE06, even with the Fermi level at the conduction edge."], "nuclei": [{"nucleus": "²H of atom 173", "is": "an H on metal", "neighbours_(and_how_many_O_each_metal_has)": "Zn at 1.68 Å (4 O), Ga at 1.73 Å (3 O); nearest O at 2.42 and 2.50 Å", "C_Q_MHz": {"r²SCAN": 0.058, "LAK": 0.06, "HSE06": 0.06}, "η": {"r²SCAN": 0.42, "LAK": 0.41, "HSE06": 0.44}}, {"nucleus": "¹⁷O of atom 79", "is": "the most changed O within 4 Å", "neighbours_(and_how_many_O_each_metal_has)": "Ga at 1.83 Å (5 O), Zn at 1.83 Å (4 O), Ga at 1.92 Å (3 O)", "from_the_defect_Å": 2.42, "in_the_perfect_film": "Ga at 1.85 Å (4 O), Zn at 1.85 Å (4 O), Ga at 1.87 Å (5 O)", "moved_from_there_Å": 0.17, "in_the_perfect_film_in_r²SCAN": {"C_Q_MHz": 4.25, "η": 0.23}, "C_Q_MHz": {"r²SCAN": 3.7, "LAK": 3.3, "HSE06": 3.96}, "η": {"r²SCAN": 0.32, "LAK": 0.34, "HSE06": 0.33}}, {"nucleus": "⁶⁷Zn of atom 67", "is": "the nearest metal to an H on metal", "neighbours": "O at 1.93, 2.06, 2.08 and 2.10 Å; H at 1.68 Å; nearest metal Ga at 2.96 Å", "from_the_defect_Å": 1.68, "in_the_perfect_film": "O at 1.95, 2.02, 2.04, 2.09 and 2.10 Å; nearest metal In at 3.00 Å", "moved_from_there_Å": 0.18, "in_the_perfect_film_in_r²SCAN": {"C_Q_MHz": 14.9, "η": 0.54}, "C_Q_MHz": {"r²SCAN": -8.6, "LAK": -9.2, "HSE06": -9.0}, "η": {"r²SCAN": 0.86, "LAK": 0.83, "HSE06": 0.79}}, {"nucleus": "⁷¹Ga of atom 27", "is": "a metal with a share of the trapped electrons", "neighbours": "O at 1.91, 1.98 and 2.02 Å; nearest metal Ga at 2.65 Å", "from_the_defect_Å": 1.55, "in_the_perfect_film": "O at 1.82, 1.85, 1.88 and 1.88 Å; nearest metal In at 3.06 Å", "moved_from_there_Å": 0.34, "s_electrons_gained_in_r²SCAN": 0.16, "in_the_perfect_film_in_r²SCAN": {"C_Q_MHz": 14.5, "η": 0.93}, "C_Q_MHz": {"r²SCAN": -28.0, "LAK": -29.3, "HSE06": -29.2}, "η": {"r²SCAN": 0.22, "LAK": 0.21, "HSE06": 0.21}}], "other_atoms_within_4_Å": {"columns": "the atom (and its neighbours), its distance from the defect in Å, C_Q in MHz in the perfect film in r²SCAN, the same here in r²SCAN, LAK and HSE06, and η here in r²SCAN", "rows": ["Ga 22 (3 O and 1 H, was 4 O) 1.48 16.1 8.8 9.5 9.0 0.54", "O 116 (Ga2Zn) 2.50 6.29 5.56 5.18 5.78 0.80", "O 149 (Ga2Zn2) 2.59 3.08 -3.08 -3.05 3.14 0.97", "Zn 66 (4 O) 2.64 40.1 39.8 40.4 40.2 0.66", "O 108 (GaZn2) 2.66 3.55 3.04 2.79 3.22 0.79", "Ga 15 (4 O) 2.69 15.7 21.6 21.8 22.5 0.56", "O 160 (Ga2Zn) 2.70 5.77 5.92 5.59 6.06 0.36", "O 158 (InGaZn) 2.71 -5.66 -5.13 -4.85 -5.33 0.75", "O 148 (In2GaZn) 2.88 2.43 1.98 1.84 2.13 0.67", "O 155 (Ga3Zn) 2.94 -2.39 -2.30 -2.14 -2.38 0.49", "O 115 (In2Ga2) 2.99 4.57 4.31 4.11 4.45 0.90", "Zn 65 (4 O) 3.23 17.0 15.8 15.9 16.2 0.54", "O 87 (InGa2) 3.29 5.35 5.64 5.32 5.84 0.48", "O 103 (In2GaZn) 3.37 3.19 3.08 2.95 3.22 0.69", "Ga 45 (4 O) 3.40 -29.8 -28.0 -28.1 -29.3 0.41", "O 105 (InGa2) 3.43 4.75 4.88 4.39 5.17 0.59", "Zn 68 (5 O) 3.51 21.9 22.2 22.7 22.4 0.36", "O 130 (In2Ga) 3.52 5.50 5.54 5.07 5.82 0.47", "In 7 (6 O) 3.66 108 92 91 96 0.38", "O 143 (InGaZn) 3.72 5.73 5.82 5.41 6.01 0.47", "Ga 49 (4 O) 3.82 22.1 21.7 21.6 22.5 0.35", "Zn 60 (4 O) 3.91 -16.5 -13.6 -13.7 -14.0 0.97", "In 8 (6 O) 3.93 -217 -191 -190 -203 0.99", "Ga 55 (5 O) 3.98 -18.9 -22.7 -22.9 -23.6 0.79"]}, "run_times": ["r²SCAN ground state, with core levels and field gradients, in VASP, 2 runs (174 atoms): 881 to 1,017 s each on 16 vCPUs (AMD EPYC).", "LAK ground state, with core levels and field gradients, in VASP (174 atoms): 710 s on 16 vCPUs (AMD EPYC).", "HSE06 ground state, with core levels and field gradients, in VASP (174 atoms): 3,541 s on 16 vCPUs (Intel Xeon)."]}